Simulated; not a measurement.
{"formula": "Na2NbPN4", "space_group": "I-4", "property": "electric field gradients and quadrupole couplings", "method": {"name": "r²SCAN", "program": "dft", "known_error": "In our tests on 74 crystals, 83 quadrupole couplings of various elements lay typically 10% from the measured ones, and within 25% four times in five, though small ones can be far off."}, "notes": ["The gradients are for atoms at rest. Vzz is the tensor's principal value of largest size. A coupling is the size of eQVzz/h, for the isotope's tabulated quadrupole moment Q (Stone, IAEA, INDC(NDS)-0833, 2021). A site's number counts its element's sites in the structure's order.", "The remaining notes are on the crystal's structure and ground state.", "The gap in r²SCAN is typically 20 to 30% too narrow, by our tests."], "values": {"sites": {"Na1": {"Vzz_1e21_V_per_m2": 1.18, "asymmetry": 0.0, "Vzz_axis": "along c", "isotope": "23Na", "quadrupole_coupling_size_MHz": 2.96, "highest_NQR_line_MHz": 1.48}, "Na2": {"Vzz_1e21_V_per_m2": 1.39, "asymmetry": 0.0, "Vzz_axis": "along c", "isotope": "23Na", "quadrupole_coupling_size_MHz": 3.49, "highest_NQR_line_MHz": 1.74}, "Nb": {"Vzz_1e21_V_per_m2": -1.98, "asymmetry": 0.0, "isotope": "93Nb", "quadrupole_coupling_size_MHz": 15.3, "highest_NQR_line_MHz": 2.55}, "P": {"Vzz_1e21_V_per_m2": 0.086, "asymmetry": 0.0}, "N": {"Vzz_1e21_V_per_m2": 2.86, "asymmetry": 0.27, "isotope": "14N", "quadrupole_coupling_size_MHz": 1.41, "highest_NQR_line_MHz": 1.15}}}, "structure": {"cell": {"a": 5.195, "c": 8.006}, "sites": [["Na", "2a", 0, 0, 0], ["Na", "2c", 0, 0.5, 0.25], ["Nb", "2b", 0, 0, 0.5], ["P", "2d", 0, 0.5, 0.75], ["N", "8g", 0.136, 0.2767, 0.6343]], "relaxed_in": "r²SCAN", "starting_structure": "a calculated one from the Alexandria database"}, "ground_state": {"method": "r²SCAN", "program": "dft", "energy_above_hull_meV_per_atom": 37, "magnetic_order": "none"}, "run_times": {"this_property": ["r²SCAN single point with electric field gradients (8 atoms, 7×7×7 k-mesh): 15 s on 4 vCPUs (Intel Xeon)."]}}